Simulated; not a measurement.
{"step": "Ga–H + H in a bond of the channel → bare Ga + H₂, in a cell of charge +1", "site": "a dangling bond on Ga, backed by three As", "place": "1.2 Å into the In₀.₅Ga₀.₅As from interface 1, the upper (110) face of In₀.₅Ga₀.₅As under Al₂O₃", "stack": "Al₂O₃ on In₀.₅Ga₀.₅As(110)", "series": ["H that takes the H off one passivated site (at H110, a dangling bond on Ga, backed by three As) in a stack of Al₂O₃ on In₀.₅Ga₀.₅As(110), by that H", "the step X–H + H in a bond of the channel → bare X + H₂, in a cell of charge +1 (X is the site's own atom), at the dangling bonds in a stack of Al₂O₃ on In₀.₅Ga₀.₅As(110)"], "model": "The clean cell has 262 atoms and is 11.8 × 12.5 Å in the plane. It repeats 18 Å of In₀.₅Ga₀.₅As and 12 Å of amorphous Al₂O₃, with no vacuum. The cell is a periodic stack of 18 Å of In₀.₅Ga₀.₅As(110), at its own r²SCAN lattice in the plane, and 12 Å of amorphous Al₂O₃, of about 3.2 g/cm³. The alloy is ordered, with In and Ga in alternate (110) planes, and Ga in the outer ones. The channel's two faces have 8 Ga–O, 4 As–Al, 2 Ga–H and 2 As–H bonds. The film has just enough oxygen to close every shell. The learned potentials NEP89 and PET-MAD melted the film and cooled it over about 110 ps, with restraints that kept the faces' chosen bonds, the layers and a small dipole, and kept it from crystallising. It was chosen from several such quenches for a clean gap and a weak field in the channel, in r²SCAN. r²SCAN made and undid 12 defects in it, to let it settle, and relaxed its atoms and its period. A real interface has many local structures, and this is only one model. Its faces' As was allowed to bond to the film's metal but not to O, which sets a large dipole. Six As and two Ga atoms there are threefold. In HSE06 the film's bands, and probably its defects' levels with them, lie 1.5 eV lower against the channel than on a cation-terminated (001) face, and the barrier for electrons is 1.2 eV in place of 2.8. Measured barriers are nearer the latter.", "method": "Plane-wave PAW DFT in our DFT code, with waves that fade out about a cutoff of 510 eV and end at 561, the one k-point (¼, ¼, ¼) and 0.01 eV of Gaussian smearing. A model of springs sketched routes for this step, with its possible partners and the sides from which they meet. A learned potential followed those, and proposed 3 routes. The meta-GGA r²SCAN took a single point at each one's top, and relaxed the ends of each, with all atoms free in a fixed lattice. It ran a climbing-image nudged elastic band of five inner images on 3 of them, and the one with about the lowest top is given, with a preference for the named bonds and for low ends. The screened hybrid HSE06 then relaxed that route's ends and band again. The values in the double range-separated hybrid HISS are single points on HSE06's structures. A charge's periodic images are removed by this study's own solution of Komsa and Pasquarello's model for layered dielectrics. A band edge is the bulk's in the same functional, lined up by the potential in its layer. Every functional's start, top and end were solved with a search for lower electronic states. This is one step at one site of one model, and another mechanism can be lower. The energies have no vibrations, tunnelling or temperature.", "known_errors": "Against 10 measured activation energies of H₂'s reaction with dangling bonds and of the H's loss, with zero-point terms, HSE06 was 0.35 eV off on average (16% of their size). That missed our marks, but beat predicting no change between like cases. The others' mean misses were: HISS 0.36 eV (17%), r²SCAN 0.39 eV (18%). At the Si and Ge of a channel, its barriers counted from H₂ in the gas were on average 0.33 eV too low (21%), and its energies to free an H atom 0.48 eV too high (18%). Some of the measured barriers count from H₂ dissolved in the oxide, which could move that first error by 0.1 eV (6%) either way. Those are all in Si, SiGe, SiC or SiO₂, and no other material's, passivant's or step's energy was checked. This stack's HSE06 barrier for holes from In₀.₅Ga₀.₅As into amorphous Al₂O₃, as a mean over its interfaces, is 1.04 eV (39%) over one laboratory's measurement. This stack's HSE06 barrier for electrons from the valence edge of In₀.₅Ga₀.₅As into amorphous Al₂O₃, as a mean over its interfaces, is 1.63 eV (48%) under the median of 2 laboratories' measurements. In 162 cases drawn at random, a wider search from another seed found a top over 0.1 eV lower in r²SCAN for 11, by up to 1.05 eV (65% of its barrier). In 124 cases, VASP's r²SCAN barrier on the same structures differed by 0.01 eV on average (0.9%). A site alone was relaxed once from the clean stack's structure, with no search for lower forms. ", "notes": ["In HSE06 and r²SCAN H264 starts on As99 alone, and not midway in a bond.", "In r²SCAN another route's start, with the reactants placed otherwise, lies 0.11 eV under this one's, so the barrier from there is that much higher."], "conventions": "The reaction energy is the end's less the start's. Each is this route's own local minimum, with the reactants or the products side by side, and their lowest form can lie well under it. Atoms keep their numbers in the clean stack, but for added ones and the site's own H, which follow those, and z runs across the layers. Each near atom is given in one periodic image, so a bond may cross the cell's edge. An IAO charge is an atom's charge in our DFT code's intrinsic atomic orbitals. This thin cell's gap is wider than the bulk's, so it can hold a carrier on atoms that it would leave in a thick layer.", "bonds_in_HSE06": {"broken": ["As99–H264", "Ga100–H263"], "formed": ["As99–Ga100", "H263–H264"]}, "barrier_eV": {"HSE06": 0.75, "HISS": 0.89, "r²SCAN": 0.72}, "reverse_barrier_eV": {"HSE06": 1.26, "HISS": 1.36, "r²SCAN": 1.23}, "reaction_energy_eV": {"HSE06": -0.51, "HISS": -0.48, "r²SCAN": -0.51}, "eV over the neutral dangling bond alone, H₂ in the gas and a hole at the valence edge of In₀.₅Ga₀.₅As": {"start": {"HSE06": -0.31, "HISS": -0.55, "r²SCAN": -0.09}, "top": {"HSE06": 0.44, "HISS": 0.33, "r²SCAN": 0.63}, "end": {"HSE06": -0.83, "HISS": -1.03, "r²SCAN": -0.6}}, "agreement_of_the_functionals": {"spread_of_the_barrier": "0.17 eV, or 23% of HSE06's barrier", "all_give_the_reaction_energy_one_sign": true}, "paths": {"HSE06": {"distance_along_it_angstrom": [0.0, 0.6, 1.23, 1.81, 2.7, 3.72, 4.63], "uncorrected_energy_eV": [0.0, 0.06, 0.32, 0.75, -0.12, -0.46, -0.51], "lengths_angstrom": {"Ga98–H264": [2.78, 2.79, 2.84, 3.09, 3.39, 3.53, 3.42], "As99–Ga100": [3.11, 3.23, 3.17, 2.92, 2.54, 2.46, 2.46], "As99–H264": [1.53, 1.53, 1.55, 1.81, 2.47, 3.06, 3.1], "Ga100–H263": [1.57, 1.57, 1.59, 1.71, 2.21, 2.66, 3.25], "H263–H264": [2.55, 2.31, 1.79, 1.12, 0.76, 0.75, 0.75]}}, "r²SCAN": {"distance_along_it_angstrom": [0.0, 0.73, 1.69, 2.47, 3.39, 4.12, 4.52], "uncorrected_energy_eV": [0.0, 0.12, 0.72, 0.0, -0.41, -0.49, -0.51], "lengths_angstrom": {"Ga98–H264": [2.8, 2.8, 3.09, 3.35, 3.52, 3.43, 3.45], "As99–Ga100": [3.15, 3.28, 2.94, 2.58, 2.46, 2.46, 2.46], "As99–H264": [1.53, 1.54, 1.82, 2.38, 2.96, 3.12, 3.12], "Ga100–H263": [1.57, 1.57, 1.7, 2.15, 2.55, 2.99, 3.25], "H263–H264": [2.52, 2.16, 1.11, 0.77, 0.75, 0.75, 0.75]}}}, "hydrogen's_vibrations_in_r²SCAN": {"moving_atoms_with_all_others_held": ["H263", "H264"], "harmonic_modes_per_cm": {"start": [519, 546, 588, 656, 1885, 2011], "top": ["948i", 480, 883, 962, 1237, 1533], "end": [229, 307, 408, 457, 531, 4236]}, "zero_point_energy_to_add_eV": {"barrier": {"H": -0.069, "D": -0.049}, "reverse_barrier": {"H": -0.067, "D": -0.047}, "reaction_energy": {"H": -0.002, "D": -0.002}}}, "rates": {"about": "Estimates as (kT/h) exp(−barrier/kT), with any zero-point term above, and with no entropy or tunnelling. They are for atoms that already lie as at that end, so the supply of a reactant isn't in them. A barrier under 0.15 eV has none, nor has a path with no top between its ends, or an end that is held or that lies over a dip. The isotope ratio is from the harmonic partition functions of the modes above. An error of 0.1 eV is a factor of 18 at 125 °C, and of 6 at 400 °C.", "forward at 125 °C": {"log10_per_second": {"HSE06": 4.3, "HISS": 2.5, "r²SCAN": 4.7}, "spread_in_decades": 2.2, "rate_over_that_with_D_for_every_moving_H": 2.2}, "forward at 400 °C": {"log10_per_second": {"HSE06": 8.0, "HISS": 7.0, "r²SCAN": 8.3}, "spread_in_decades": 1.3, "rate_over_that_with_D_for_every_moving_H": 1.8}, "reverse at 125 °C": {"log10_per_second": {"HSE06": -2.2, "HISS": -3.4, "r²SCAN": -1.8}, "spread_in_decades": 1.6, "rate_over_that_with_D_for_every_moving_H": 3.2}, "reverse at 400 °C": {"log10_per_second": {"HSE06": 4.2, "HISS": 3.5, "r²SCAN": 4.4}, "spread_in_decades": 0.9, "rate_over_that_with_D_for_every_moving_H": 2.4}}, "electrons_in_HSE06": {"gap of In₀.₅Ga₀.₅As, eV": 0.52, "start": {"iao_charges": {"H263": -0.15, "H264": 0.03, "Ga100": 0.17, "Ga98": 0.38, "As99": -0.14}}, "top": {"iao_charges": {"H263": -0.1, "H264": 0.1, "Ga100": 0.18, "Ga98": 0.38, "As99": -0.29}}, "end": {"iao_charges": {"H263": 0.04, "H264": -0.02, "Ga100": 0.21, "Ga98": 0.38, "As99": -0.29}}}, "ends_in_HSE06": {"start": [{"atom": "H263", "bonds_angstrom": {"Ga100": 1.574}}, {"atom": "H264", "bonds_angstrom": {"As99": 1.532}}, {"atom": "Ga100", "bonds_angstrom": {"H263": 1.574, "As89": 2.399, "As102": 2.401}, "bond_angles_degrees": [107.2, 113.5, 136.5]}, {"atom": "Ga98", "bonds_angstrom": {"O109": 2.056, "As99": 2.459, "As87": 2.499, "As97": 2.517}, "bond_angles_degrees": [84.7, 102.5, 111.5, 116.2, 116.3, 120.0]}, {"atom": "As99", "bonds_angstrom": {"H264": 1.532, "Ga98": 2.459, "Al153": 2.484, "In88": 2.665}, "bond_angles_degrees": [78.2, 84.8, 97.0, 101.5, 115.6, 157.9]}], "end": [{"atom": "H263", "bonds_angstrom": {"H264": 0.751}}, {"atom": "H264", "bonds_angstrom": {"H263": 0.751}}, {"atom": "Ga100", "bonds_angstrom": {"As89": 2.391, "As102": 2.402, "As99": 2.459}, "bond_angles_degrees": [107.0, 118.9, 133.3]}, {"atom": "Ga98", "bonds_angstrom": {"O109": 2.047, "As99": 2.456, "As87": 2.489, "As97": 2.593}, "bond_angles_degrees": [84.8, 105.5, 106.3, 116.5, 119.0, 121.3]}, {"atom": "As99", "bonds_angstrom": {"Al153": 2.435, "Ga98": 2.456, "Ga100": 2.459, "In88": 2.648}, "bond_angles_degrees": [78.2, 94.8, 103.3, 110.5, 121.4, 151.8]}]}, "near_atoms_in_HSE06_angstrom": {"start": {"H264": [-0.34, 0.51, -1.14], "H263": [0.72, -1.03, 0.58], "As99": [-1.61, 1.07, -0.5], "Ga100": [0.02, -1.57, -0.72], "Al153": [-0.99, 1.09, 1.9], "O244": [0.08, -0.23, 2.85], "O109": [0.27, 2.43, 1.49], "Ga98": [-0.34, 3.17, -0.33], "As89": [1.49, -1.13, -2.56], "O231": [-2.3, -0.33, 2.27], "As102": [-1.81, -3.07, -0.27], "Al210": [1.73, -0.89, 2.98], "Al172": [-1.24, -1.4, 3.14], "O203": [2.01, -2.46, 2.18], "In94": [3.11, 0.98, -2.05], "As87": [1.3, 2.96, -2.21], "In88": [-3.18, 0.85, -2.64], "O217": [3.14, 0.06, 2.69], "Al204": [0.73, -3.65, 2.21], "O124": [-0.85, -3.14, 2.95], "Al189": [-3.99, -0.19, 1.84], "Al240": [0.89, 3.64, 2.62], "As73": [-1.36, 0.86, -4.49], "As105": [4.7, 0.96, 0.07], "Ga78": [0.01, -1.21, -4.57], "Al125": [3.18, 1.63, 3.39], "O193": [-4.42, 1.41, 1.6], "In90": [-3.05, -3.2, -2.52], "Ga101": [-0.5, -5.07, -0.7], "As97": [-1.69, 5.28, -0.07], "O185": [1.85, 5.02, 1.76]}, "top, those over 0.1 Å from the start": {"H264": [0.0, 0.0, 0.0], "H263": [0.73, -0.78, 0.3], "As99": [-1.48, 0.93, -0.46], "Ga100": [-0.04, -1.56, -1.01], "Ga98": [-0.3, 3.06, -0.35], "As89": [1.58, -1.11, -2.69], "In88": [-3.08, 0.8, -2.59]}, "end, those over 0.1 Å from the start": {"H264": [1.37, 0.13, 0.43], "H263": [2.11, 0.15, 0.55], "As99": [-1.49, 0.89, -0.48], "Ga100": [-0.35, -1.2, -1.09], "O244": [0.05, -0.29, 2.76], "Ga98": [-0.29, 3.02, -0.37], "As102": [-1.7, -3.01, -0.28], "O203": [1.95, -2.43, 2.11], "O193": [-4.51, 1.45, 1.64]}}, "other_routes_in_r²SCAN": ["Its top lies 0.08 eV over the given one's.", "Its top lies 0.12 eV over the given one's."], "run_times": ["r²SCAN relaxation in our DFT code (262 atoms): 150 s on 16 vCPUs (AMD EPYC).", "r²SCAN single point with a search for lower states in our DFT code, 5 runs (261 to 263 atoms): 126 to 502 s each on 32 vCPUs (AMD EPYC, Intel Xeon).", "sketches of the reaction's routes from a model of springs: 6 s on 2 vCPUs (AMD EPYC).", "searches for saddles and their ends with a learned potential, and not DFT (263 atoms): 69 s on one shared H100.", "r²SCAN single point in our DFT code, 3 runs (263 atoms): 86 to 164 s each on 16 vCPUs (AMD EPYC, AMD EPYC 9755, Intel Xeon).", "r²SCAN relaxation of a reaction's end in our DFT code, 6 runs (263 atoms): 241 to 543 s each on 16 vCPUs (AMD EPYC 9755, Intel Xeon).", "r²SCAN elastic band in our DFT code, 3 runs (263 atoms): 1,424 to 2,547 s each on 32 vCPUs (AMD EPYC 9755, Intel Xeon).", "r²SCAN relaxation of a reaction's end in our DFT code (261 atoms): 275 s on 32 vCPUs (AMD EPYC).", "HSE06 relaxation in our DFT code (262 atoms): 30 s on one H200.", "HSE06 single point with a search for lower states in our DFT code (262 atoms): 59 s on one H200.", "HSE06 relaxation of a reaction's end in our DFT code, 2 runs (263 atoms): 850 to 1,105 s each on 32 vCPUs (Intel Xeon).", "HSE06 elastic band in our DFT code (263 atoms): 131 s on one H100.", "HSE06 single point with a search for lower states in our DFT code, 4 runs (261 to 263 atoms): 55 to 58 s each on one H100.", "HSE06 relaxation of a reaction's end in our DFT code (261 atoms): 37 s on one H100.", "HISS single point with a search for lower states in our DFT code, 5 runs (261 to 263 atoms): 71 to 85 s each on one H100.", "r²SCAN displacements of hydrogen in our DFT code, 3 runs (263 atoms): 786 to 1,498 s each on 16 vCPUs (AMD EPYC, Intel Xeon)."]}